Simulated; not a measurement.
{"material": "amorphous Ge₀.₅Hf₀.₅O₁.₄₅N₀.₃₆ on GaN", "family": "amorphous insulators on GaN and silicon carbide", "design": {"channel": "GaN", "host": "Hf", "guest": "Ge", "share": 0.5, "nitrogen": 0.2}, "what": "one periodic stack of amorphous Ge₀.₅Hf₀.₅O₁.₄₅N₀.₃₆ and GaN(0001), with two interfaces", "formula": "Ga120Hf20Ge20H18N136O65", "method": "Quenched from the melt with the learned potential PET-MAD, and partly relaxed in r²SCAN with the channel's inner planes held. The barriers use this stack's line-up, HSE06 edges for the channel, and dielectric-dependent PBE0 edges for the vibrating glass. The channel is two mirrored halves, whose backs are capped with hydrogen and face each other across a gap.", "check_against_measurements": {"summary": "Barriers for holes were compared with 18 photoemission values from three groups, mostly of simple oxides on GaN. A change of insulator within one group's values was 0.63 eV off, against 1.03 eV for predicting no change, but among the metal oxides alone it was hardly better than predicting no change. Barriers for electrons failed the same check (1.6 eV off, no better than no change), and oxynitrides, the interface's own dipole and the other properties are unchecked.", "properties": {"barrier for holes": {"bar": "missed, with an error in a change of 0.63 eV, where 0.5 was allowed and predicting no change gives 1.03", "least_change_taken_as_resolved": "0.65 eV"}}, "failed": {"barrier for electrons": "an error in a change of 1.63 eV, against a bar of 0.50 and 1.60 for predicting no change"}}, "known_limit": "Against 12 measured cases on GaN and SiC, ten of this method's conduction edges were within about 0.8 eV, as often high as low. MgO's was about 3 eV too low, and that of an oxide of Al and Ti 1.5 eV too high. So a change in the barrier for electrons between insulators was no better than predicting none.", "caveats": ["By our own rule, a cell is partly crystallised if its cations' strongest Bragg peak is over half a perfect crystal's. Glassy ones have 0.15 to 0.4 of it, and some lie between.", "The hybrid's gaps of these glasses can miss those of real films by about 2 eV either way. Silica's is 9.9 eV against a measured 8.9 (Afanas'ev and Stesmans, 2000), and MgO's barriers on GaN are 2.3 eV for holes and 0.1 for electrons, against a measured 1.2 and 2.8 (Supardan and colleagues, 2019)."], "against_photoemission": "This very pair wasn't compared. In the check's HfO₂ on GaN, the barrier for holes is 0.31 eV above the median of 2 series of measurements (whose values span 1.3 eV). Nitrogen moves the valence edge, and this design may miss by another amount.", "quench_ps": 13.8, "partly_crystallised": false, "strongest_bragg_peak_of_the_cations": 0.26, "barriers_ev": {"electrons": 1.817, "holes": 0.075}, "r2scan_gap_at_one_k_point_ev": 1.581, "largest_force_left_ev_angstrom": 0.059, "structure_from_learned_potential": {"lattice_angstrom": [[9.567, 5.524, 0.0], [-9.567, 5.524, 0.0], [0.0, 0.0, 46.393]], "sites_fractional": [["Ga", 0.0002, 0.4943, 0.6035], ["Ga", 0.1655, 0.8274, 0.6053], ["Ga", 0.0072, 0.0044, 0.6054], ["Ga", 0.1725, 0.3329, 0.6039], ["Ga", 0.3407, 0.6682, 0.5984], ["Ga", 0.3375, 0.1616, 0.6054], ["Ga", 0.5096, 0.4964, 0.6076], ["Ga", 0.6752, 0.8302, 0.6077], ["Ga", 0.5013, 0.9951, 0.6036], ["Ga", 0.6741, 0.3308, 0.6069], ["Ga", 0.8336, 0.661, 0.6022], ["Ga", 0.8417, 0.1693, 0.6023], ["N", 0.17, 0.6638, 0.5911], ["N", 0.3316, 0.9933, 0.5903], ["N", 0.1727, 0.1659, 0.5907], ["N", 0.3431, 0.5011, 0.5918], ["N", 0.5105, 0.8314, 0.5906], ["N", 0.5051, 0.33, 0.5922], ["N", 0.6669, 0.6633, 0.591], ["N", 0.838, 0.9985, 0.5916], ["N", 0.6693, 0.1627, 0.591], ["N", 0.8352, 0.495, 0.5895], ["N", 0.0022, 0.8341, 0.5918], ["N", 0.0092, 0.3351, 0.5893], ["Ga", 0.1658, 0.6665, 0.5481], ["Ga", 0.3328, 0.9995, 0.5487], ["Ga", 0.1674, 0.1659, 0.5488], ["Ga", 0.3351, 0.4986, 0.5485], ["Ga", 0.5034, 0.8348, 0.5482], ["Ga", 0.501, 0.3331, 0.5497], ["Ga", 0.6656, 0.6661, 0.5491], ["Ga", 0.8337, 0.999, 0.5491], ["Ga", 0.6669, 0.167, 0.5489], ["Ga", 0.8325, 0.4984, 0.5482], ["Ga", 0.0005, 0.8342, 0.549], ["Ga", 0.0014, 0.3338, 0.5479], ["N", 0.0, 0.5, 0.535], ["N", 0.1667, 0.8333, 0.535], ["N", 0.0, 0.0, 0.535], ["N", 0.1667, 0.3333, 0.535], ["N", 0.3333, 0.6667, 0.535], ["N", 0.3333, 0.1667, 0.535], ["N", 0.5, 0.5, 0.535], ["N", 0.6667, 0.8333, 0.535], ["N", 0.5, 0.0, 0.535], ["N", 0.6667, 0.3333, 0.535], ["N", 0.8333, 0.6667, 0.535], ["N", 0.8333, 0.1667, 0.535], ["Ga", 0.0, 0.5, 0.4928], ["Ga", 0.1667, 0.8333, 0.4928], ["Ga", 0.0, 0.0, 0.4928], ["Ga", 0.1667, 0.3333, 0.4928], ["Ga", 0.3333, 0.6667, 0.4928], ["Ga", 0.3333, 0.1667, 0.4928], ["Ga", 0.5, 0.5, 0.4928], ["Ga", 0.6667, 0.8333, 0.4928], ["Ga", 0.5, 0.0, 0.4928], ["Ga", 0.6667, 0.3333, 0.4928], ["Ga", 0.8333, 0.6667, 0.4928], ["Ga", 0.8333, 0.1667, 0.4928], ["N", 0.1667, 0.6667, 0.479], ["N", 0.3333, 1.0, 0.479], ["N", 0.1667, 0.1667, 0.479], ["N", 0.3333, 0.5, 0.479], ["N", 0.5, 0.8333, 0.479], ["N", 0.5, 0.3333, 0.479], ["N", 0.6667, 0.6667, 0.479], ["N", 0.8333, 1.0, 0.479], ["N", 0.6667, 0.1667, 0.479], ["N", 0.8333, 0.5, 0.479], ["N", 0.0, 0.8333, 0.479], ["N", 1.0, 0.3333, 0.479], ["Ga", 0.1667, 0.6667, 0.4368], ["Ga", 0.3333, 1.0, 0.4368], ["Ga", 0.1667, 0.1667, 0.4368], ["Ga", 0.3333, 0.5, 0.4368], ["Ga", 0.5, 0.8333, 0.4368], ["Ga", 0.5, 0.3333, 0.4368], ["Ga", 0.6667, 0.6667, 0.4368], ["Ga", 0.8333, 1.0, 0.4368], ["Ga", 0.6667, 0.1667, 0.4368], ["Ga", 0.8333, 0.5, 0.4368], ["Ga", 0.0, 0.8333, 0.4368], ["Ga", 1.0, 0.3333, 0.4368], ["N", 0.0, 0.5, 0.423], ["N", 0.1667, 0.8333, 0.423], ["N", 0.0, 0.0, 0.423], ["N", 0.1667, 0.3333, 0.423], ["N", 0.3333, 0.6667, 0.423], ["N", 0.3333, 0.1667, 0.423], ["N", 0.5, 0.5, 0.423], ["N", 0.6667, 0.8333, 0.423], ["N", 0.5, 0.0, 0.423], ["N", 0.6667, 0.3333, 0.423], ["N", 0.8333, 0.6667, 0.423], ["N", 0.8333, 0.1667, 0.423], ["Ga", 0.0, 0.5, 0.3808], ["Ga", 0.1667, 0.8333, 0.3808], ["Ga", 0.0, 0.0, 0.3808], ["Ga", 0.1667, 0.3333, 0.3808], ["Ga", 0.3333, 0.6667, 0.3808], ["Ga", 0.3333, 0.1667, 0.3808], ["Ga", 0.5, 0.5, 0.3808], ["Ga", 0.6667, 0.8333, 0.3808], ["Ga", 0.5, 0.0, 0.3808], ["Ga", 0.6667, 0.3333, 0.3808], ["Ga", 0.8333, 0.6667, 0.3808], ["Ga", 0.8333, 0.1667, 0.3808], ["N", 0.1667, 0.6667, 0.3671], ["N", 0.3333, 1.0, 0.3671], ["N", 0.1667, 0.1667, 0.3671], ["N", 0.3333, 0.5, 0.3671], ["N", 0.5, 0.8333, 0.3671], ["N", 0.5, 0.3333, 0.3671], ["N", 0.6667, 0.6667, 0.3671], ["N", 0.8333, 1.0, 0.3671], ["N", 0.6667, 0.1667, 0.3671], ["N", 0.8333, 0.5, 0.3671], ["N", 0.0, 0.8333, 0.3671], ["N", 1.0, 0.3333, 0.3671], ["H", 0.3333, 1.0, 0.3451], ["H", 0.1667, 0.1667, 0.3451], ["H", 0.3333, 0.5, 0.3451], ["H", 0.5, 0.8333, 0.3451], ["H", 0.6667, 0.6667, 0.3451], ["H", 0.6667, 0.1667, 0.3451], ["H", 0.8333, 0.5, 0.3451], ["H", 0.0, 0.8333, 0.3451], ["H", 1.0, 0.3333, 0.3451], ["Ga", 0.0023, 0.5094, 0.9992], ["Ga", 0.1702, 0.8411, 0.0029], ["Ga", 0.9942, 0.0015, 0.9988], ["Ga", 0.1666, 0.3391, 0.0], ["Ga", 0.3322, 0.6708, 0.001], ["Ga", 0.3334, 0.17, 0.0004], ["Ga", 0.4978, 0.5008, 0.002], ["Ga", 0.6646, 0.8286, 0.0], ["Ga", 0.5116, 0.0015, 0.9988], ["Ga", 0.6686, 0.335, 0.0004], ["Ga", 0.8335, 0.6686, 0.0009], ["Ga", 0.8384, 0.1725, 0.9985], ["N", 0.1668, 0.6731, 0.0152], ["N", 0.3429, 0.0066, 0.0126], ["N", 0.1629, 0.1668, 0.0133], ["N", 0.3332, 0.5046, 0.0146], ["N", 0.5023, 0.8338, 0.0142], ["N", 0.4998, 0.3323, 0.0146], ["N", 0.6669, 0.6665, 0.0148], ["N", 0.8297, 0.0011, 0.0128], ["N", 0.6727, 0.1717, 0.0134], ["N", 0.8345, 0.5036, 0.014], ["N", 0.9992, 0.838, 0.0133], ["N", 0.0011, 0.3404, 0.0137], ["Ga", 0.1664, 0.6665, 0.0566], ["Ga", 0.336, 0.0017, 0.0557], ["Ga", 0.1659, 0.1667, 0.0556], ["Ga", 0.3332, 0.5006, 0.0563], ["Ga", 0.5004, 0.8334, 0.056], ["Ga", 0.5003, 0.333, 0.0563], ["Ga", 0.6667, 0.6668, 0.0564], ["Ga", 0.8328, 0.0005, 0.0554], ["Ga", 0.668, 0.1675, 0.0556], ["Ga", 0.8339, 0.5003, 0.0559], ["Ga", 0.9993, 0.834, 0.056], ["Ga", 0.0, 0.3344, 0.0556], ["N", 0.0, 0.5, 0.0698], ["N", 0.1667, 0.8333, 0.0698], ["N", 0.0, 0.0, 0.0698], ["N", 0.1667, 0.3333, 0.0698], ["N", 0.3333, 0.6667, 0.0698], ["N", 0.3333, 0.1667, 0.0698], ["N", 0.5, 0.5, 0.0698], ["N", 0.6667, 0.8333, 0.0698], ["N", 0.5, 0.0, 0.0698], ["N", 0.6667, 0.3333, 0.0698], ["N", 0.8333, 0.6667, 0.0698], ["N", 0.8333, 0.1667, 0.0698], ["Ga", 0.0, 0.5, 0.112], ["Ga", 0.1667, 0.8333, 0.112], ["Ga", 0.0, 0.0, 0.112], ["Ga", 0.1667, 0.3333, 0.112], ["Ga", 0.3333, 0.6667, 0.112], ["Ga", 0.3333, 0.1667, 0.112], ["Ga", 0.5, 0.5, 0.112], ["Ga", 0.6667, 0.8333, 0.112], ["Ga", 0.5, 0.0, 0.112], ["Ga", 0.6667, 0.3333, 0.112], ["Ga", 0.8333, 0.6667, 0.112], ["Ga", 0.8333, 0.1667, 0.112], ["N", 0.1667, 0.6667, 0.1258], ["N", 0.3333, 1.0, 0.1258], ["N", 0.1667, 0.1667, 0.1258], ["N", 0.3333, 0.5, 0.1258], ["N", 0.5, 0.8333, 0.1258], ["N", 0.5, 0.3333, 0.1258], ["N", 0.6667, 0.6667, 0.1258], ["N", 0.8333, 1.0, 0.1258], ["N", 0.6667, 0.1667, 0.1258], ["N", 0.8333, 0.5, 0.1258], ["N", 0.0, 0.8333, 0.1258], ["N", 1.0, 0.3333, 0.1258], ["Ga", 0.1667, 0.6667, 0.1679], ["Ga", 0.3333, 1.0, 0.1679], ["Ga", 0.1667, 0.1667, 0.1679], ["Ga", 0.3333, 0.5, 0.1679], ["Ga", 0.5, 0.8333, 0.1679], ["Ga", 0.5, 0.3333, 0.1679], ["Ga", 0.6667, 0.6667, 0.1679], ["Ga", 0.8333, 1.0, 0.1679], ["Ga", 0.6667, 0.1667, 0.1679], ["Ga", 0.8333, 0.5, 0.1679], ["Ga", 0.0, 0.8333, 0.1679], ["Ga", 1.0, 0.3333, 0.1679], ["N", 0.0, 0.5, 0.1817], ["N", 0.1667, 0.8333, 0.1817], ["N", 0.0, 0.0, 0.1817], ["N", 0.1667, 0.3333, 0.1817], ["N", 0.3333, 0.6667, 0.1817], ["N", 0.3333, 0.1667, 0.1817], ["N", 0.5, 0.5, 0.1817], ["N", 0.6667, 0.8333, 0.1817], ["N", 0.5, 0.0, 0.1817], ["N", 0.6667, 0.3333, 0.1817], ["N", 0.8333, 0.6667, 0.1817], ["N", 0.8333, 0.1667, 0.1817], ["Ga", 0.0, 0.5, 0.2239], ["Ga", 0.1667, 0.8333, 0.2239], ["Ga", 0.0, 0.0, 0.2239], ["Ga", 0.1667, 0.3333, 0.2239], ["Ga", 0.3333, 0.6667, 0.2239], ["Ga", 0.3333, 0.1667, 0.2239], ["Ga", 0.5, 0.5, 0.2239], ["Ga", 0.6667, 0.8333, 0.2239], ["Ga", 0.5, 0.0, 0.2239], ["Ga", 0.6667, 0.3333, 0.2239], ["Ga", 0.8333, 0.6667, 0.2239], ["Ga", 0.8333, 0.1667, 0.2239], ["N", 0.1667, 0.6667, 0.2377], ["N", 0.3333, 1.0, 0.2377], ["N", 0.1667, 0.1667, 0.2377], ["N", 0.3333, 0.5, 0.2377], ["N", 0.5, 0.8333, 0.2377], ["N", 0.5, 0.3333, 0.2377], ["N", 0.6667, 0.6667, 0.2377], ["N", 0.8333, 1.0, 0.2377], ["N", 0.6667, 0.1667, 0.2377], ["N", 0.8333, 0.5, 0.2377], ["N", 0.0, 0.8333, 0.2377], ["N", 1.0, 0.3333, 0.2377], ["H", 0.3333, 1.0, 0.2597], ["H", 0.1667, 0.1667, 0.2597], ["H", 0.3333, 0.5, 0.2597], ["H", 0.5, 0.8333, 0.2597], ["H", 0.6667, 0.6667, 0.2597], ["H", 0.6667, 0.1667, 0.2597], ["H", 0.8333, 0.5, 0.2597], ["H", 0.0, 0.8333, 0.2597], ["H", 1.0, 0.3333, 0.2597], ["Hf", 0.9677, 0.6296, 0.6695], ["N", 0.3215, 0.9329, 0.7507], ["O", 0.2616, 0.9887, 0.9019], ["O", 0.8869, 0.198, 0.6411], ["Hf", 0.4341, 0.6964, 0.712], ["O", 0.4866, 0.1071, 0.6901], ["O", 0.9082, 0.4382, 0.6918], ["O", 0.4671, 0.5901, 0.8831], ["O", 0.0873, 0.9383, 0.8542], ["O", 0.1917, 0.4817, 0.9], ["O", 0.4775, 0.8261, 0.9153], ["Ge", 0.8306, 0.3015, 0.6634], ["N", 0.8559, 0.6201, 0.8082], ["N", 0.0259, 0.5443, 0.9587], ["Hf", 0.1511, 0.2893, 0.8851], ["O", 0.0917, 0.1252, 0.915], ["Ge", 0.5017, 0.9737, 0.7577], ["O", 0.613, 0.3953, 0.7102], ["Ge", 0.3444, 0.4412, 0.6657], ["O", 0.5566, 0.8565, 0.858], ["O", 0.1354, 0.7906, 0.6457], ["O", 0.068, 0.5284, 0.8261], ["O", 0.9451, 0.6509, 0.8629], ["Ge", 0.0293, 0.0352, 0.8355], ["O", 0.9741, 0.4798, 0.6425], ["Ge", 0.3341, 0.3466, 0.9468], ["O", 0.2498, 0.636, 0.7349], ["O", 0.0788, 0.3375, 0.7199], ["O", 0.1762, 0.8574, 0.9619], ["O", 0.3399, 0.3473, 0.9088], ["Hf", 0.5243, 0.2926, 0.6721], ["O", 0.9795, 0.1261, 0.8611], ["Ge", 0.2309, 0.7888, 0.7272], ["O", 0.9048, 0.9702, 0.7038], ["Hf", 0.7565, 0.6908, 0.8363], ["Hf", 0.5818, 0.2866, 0.848], ["O", 0.0271, 0.0483, 0.6471], ["O", 0.3313, 0.8104, 0.6941], ["N", 0.6153, 0.1563, 0.7442], ["Ge", 0.887, 0.6018, 0.771], ["O", 0.1905, 0.7114, 0.9104], ["N", 0.8462, 0.439, 0.7534], ["O", 0.5187, 0.3047, 0.8868], ["Ge", 0.6555, 0.4881, 0.9495], ["O", 0.108, 0.4255, 0.7707], ["O", 0.2663, 0.346, 0.8499], ["Hf", 0.2228, 0.0237, 0.7761], ["N", 0.1423, 0.1304, 0.806], ["O", 0.6691, 0.5605, 0.9141], ["N", 0.7655, 0.143, 0.6868], ["Ge", 0.1911, 0.1255, 0.667], ["O", 0.2941, 0.9566, 0.8094], ["Ge", 0.612, 0.9099, 0.9393], ["O", 0.4456, 0.2748, 0.8184], ["O", 0.5865, 0.4164, 0.7645], ["Hf", 0.8036, 0.7796, 0.9238], ["O", 0.9663, 0.9807, 0.9577], ["Hf", 0.9739, 0.8465, 0.7185], ["Hf", 0.842, 0.0193, 0.6692], ["Ge", 0.1496, 0.5694, 0.7927], ["O", 0.766, 0.7813, 0.8791], ["O", 0.844, 0.9115, 0.8303], ["O", 0.9642, 0.2523, 0.9079], ["O", 0.815, 0.6338, 0.6412], ["Hf", 0.1623, 0.0014, 0.9334], ["O", 0.5398, 0.0935, 0.8478], ["Hf", 0.6037, 0.5601, 0.736], ["O", 0.8143, 0.6808, 0.7474], ["O", 0.541, 0.943, 0.792], ["N", 0.7099, 0.8322, 0.6482], ["N", 0.6823, 0.3127, 0.6476], ["Ge", 0.9319, 0.1042, 0.9328], ["O", 0.5909, 0.6673, 0.8158], ["Ge", 0.5225, 0.4674, 0.8873], ["O", 0.4514, 0.9369, 0.6402], ["Hf", 0.0654, 0.4084, 0.9364], ["O", 0.0772, 0.652, 0.7708], ["O", 0.9022, 0.2044, 0.9597], ["O", 0.2077, 0.3332, 0.6424], ["O", 0.0482, 0.8964, 0.7581], ["O", 0.3054, 0.1742, 0.9594], ["Ge", 0.298, 0.2908, 0.8167], ["O", 0.3386, 0.5885, 0.6752], ["Ge", 0.6919, 0.6716, 0.6646], ["O", 0.604, 0.6717, 0.6994], ["Ge", 0.1794, 0.7068, 0.948], ["N", 0.5244, 0.492, 0.6509], ["O", 0.8009, 0.6552, 0.9604], ["Ge", 0.6187, 0.0779, 0.7093], ["N", 0.7721, 0.9672, 0.9154], ["Hf", 0.027, 0.4801, 0.73], ["O", 0.3886, 0.4856, 0.7267], ["O", 0.836, 0.6927, 0.6891], ["Ge", 0.915, 0.5345, 0.8345], ["Ge", 0.6626, 0.3343, 0.7451], ["O", 0.2587, 0.1917, 0.7525], ["O", 0.3406, 0.4311, 0.7901], ["Hf", 0.3633, 0.6937, 0.8867], ["Hf", 0.7534, 0.9473, 0.868], ["O", 0.3314, 0.6713, 0.8018], ["O", 0.9941, 0.825, 0.9143], ["N", 0.0579, 0.7022, 0.7117], ["N", 0.5568, 0.9071, 0.7261], ["N", 0.4961, 0.4779, 0.9616], ["Hf", 0.2219, 0.3447, 0.7471], ["O", 0.537, 0.6799, 0.7586], ["O", 0.2999, 0.2854, 0.6879], ["N", 0.1891, 0.3596, 0.9595], ["O", 0.6604, 0.8028, 0.9595], ["N", 0.3377, 0.1384, 0.6462], ["Hf", 0.3228, 0.944, 0.6666], ["Hf", 0.4295, 0.918, 0.8281], ["O", 0.6806, 0.3538, 0.9604], ["O", 0.6322, 0.5099, 0.8551], ["O", 0.1588, 0.9836, 0.6908], ["O", 0.786, 0.3659, 0.8417], ["Hf", 0.1313, 0.8176, 0.8783], ["Ge", 0.4568, 0.6199, 0.7921], ["O", 0.3273, 0.7097, 0.9626], ["O", 0.28, 0.7803, 0.8587], ["O", 0.5899, 0.0201, 0.9623]]}, "structure_after_r2scan": {"lattice_angstrom": [[9.567, 5.524, 0.0], [-9.567, 5.524, 0.0], [0.0, 0.0, 46.393]], "sites_fractional": [["Ga", 0.9985, 0.4938, 0.604], ["Ga", 0.1635, 0.8266, 0.6056], ["Ga", 0.0054, 0.0042, 0.6056], ["Ga", 0.1706, 0.3327, 0.604], ["Ga", 0.3391, 0.6684, 0.5993], ["Ga", 0.3347, 0.1602, 0.6056], ["Ga", 0.5071, 0.4957, 0.6079], ["Ga", 0.6734, 0.8291, 0.608], ["Ga", 0.4985, 0.9942, 0.6041], ["Ga", 0.6715, 0.3305, 0.6073], ["Ga", 0.832, 0.6604, 0.6027], ["Ga", 0.8397, 0.1688, 0.6026], ["N", 0.1683, 0.6632, 0.5912], ["N", 0.3297, 0.9925, 0.5903], ["N", 0.1709, 0.1658, 0.5907], ["N", 0.3414, 0.5011, 0.5918], ["N", 0.5091, 0.8314, 0.5908], ["N", 0.5029, 0.3295, 0.5923], ["N", 0.6652, 0.6624, 0.5911], ["N", 0.8365, 0.998, 0.5917], ["N", 0.6673, 0.1622, 0.5913], ["N", 0.8336, 0.4947, 0.5896], ["N", 0.0004, 0.8338, 0.5919], ["N", 0.0071, 0.3345, 0.5895], ["Ga", 0.1656, 0.6665, 0.5484], ["Ga", 0.3325, 0.9994, 0.5489], ["Ga", 0.1673, 0.166, 0.549], ["Ga", 0.3351, 0.499, 0.5488], ["Ga", 0.5032, 0.8347, 0.5485], ["Ga", 0.5009, 0.333, 0.55], ["Ga", 0.6654, 0.666, 0.5493], ["Ga", 0.8336, 0.9991, 0.5493], ["Ga", 0.6665, 0.1669, 0.5492], ["Ga", 0.8323, 0.4984, 0.5485], ["Ga", 0.0002, 0.8341, 0.5493], ["Ga", 0.0012, 0.3339, 0.5482], ["N", 0.0, 0.5, 0.535], ["N", 0.1667, 0.8333, 0.535], ["N", 0.0, 0.0, 0.535], ["N", 0.1667, 0.3333, 0.535], ["N", 0.3333, 0.6667, 0.535], ["N", 0.3333, 0.1667, 0.535], ["N", 0.5, 0.5, 0.535], ["N", 0.6667, 0.8333, 0.535], ["N", 0.5, 0.0, 0.535], ["N", 0.6667, 0.3333, 0.535], ["N", 0.8333, 0.6667, 0.535], ["N", 0.8333, 0.1667, 0.535], ["Ga", 0.0, 0.5, 0.4928], ["Ga", 0.1667, 0.8333, 0.4928], ["Ga", 0.0, 0.0, 0.4928], ["Ga", 0.1667, 0.3333, 0.4928], ["Ga", 0.3333, 0.6667, 0.4928], ["Ga", 0.3333, 0.1667, 0.4928], ["Ga", 0.5, 0.5, 0.4928], ["Ga", 0.6667, 0.8333, 0.4928], ["Ga", 0.5, 0.0, 0.4928], ["Ga", 0.6667, 0.3333, 0.4928], ["Ga", 0.8333, 0.6667, 0.4928], ["Ga", 0.8333, 0.1667, 0.4928], ["N", 0.1667, 0.6667, 0.479], ["N", 0.3333, 1.0, 0.479], ["N", 0.1667, 0.1667, 0.479], ["N", 0.3333, 0.5, 0.479], ["N", 0.5, 0.8333, 0.479], ["N", 0.5, 0.3333, 0.479], ["N", 0.6667, 0.6667, 0.479], ["N", 0.8333, 1.0, 0.479], ["N", 0.6667, 0.1667, 0.479], ["N", 0.8333, 0.5, 0.479], ["N", 0.0, 0.8333, 0.479], ["N", 1.0, 0.3333, 0.479], ["Ga", 0.1667, 0.6667, 0.4368], ["Ga", 0.3333, 1.0, 0.4368], ["Ga", 0.1667, 0.1667, 0.4368], ["Ga", 0.3333, 0.5, 0.4368], ["Ga", 0.5, 0.8333, 0.4368], ["Ga", 0.5, 0.3333, 0.4368], ["Ga", 0.6667, 0.6667, 0.4368], ["Ga", 0.8333, 1.0, 0.4368], ["Ga", 0.6667, 0.1667, 0.4368], ["Ga", 0.8333, 0.5, 0.4368], ["Ga", 0.0, 0.8333, 0.4368], ["Ga", 1.0, 0.3333, 0.4368], ["N", 0.0, 0.5, 0.423], ["N", 0.1667, 0.8333, 0.423], ["N", 0.0, 0.0, 0.423], ["N", 0.1667, 0.3333, 0.423], ["N", 0.3333, 0.6667, 0.423], ["N", 0.3333, 0.1667, 0.423], ["N", 0.5, 0.5, 0.423], ["N", 0.6667, 0.8333, 0.423], ["N", 0.5, 0.0, 0.423], ["N", 0.6667, 0.3333, 0.423], ["N", 0.8333, 0.6667, 0.423], ["N", 0.8333, 0.1667, 0.423], ["Ga", 0.0, 0.5, 0.3808], ["Ga", 0.1667, 0.8333, 0.3808], ["Ga", 0.0, 0.0, 0.3808], ["Ga", 0.1667, 0.3333, 0.3808], ["Ga", 0.3333, 0.6667, 0.3808], ["Ga", 0.3333, 0.1667, 0.3808], ["Ga", 0.5, 0.5, 0.3808], ["Ga", 0.6667, 0.8333, 0.3808], ["Ga", 0.5, 0.0, 0.3808], ["Ga", 0.6667, 0.3333, 0.3808], ["Ga", 0.8333, 0.6667, 0.3808], ["Ga", 0.8333, 0.1667, 0.3808], ["N", 0.1667, 0.6667, 0.3671], ["N", 0.3333, 1.0, 0.3671], ["N", 0.1667, 0.1667, 0.3671], ["N", 0.3333, 0.5, 0.3671], ["N", 0.5, 0.8333, 0.3671], ["N", 0.5, 0.3333, 0.3671], ["N", 0.6667, 0.6667, 0.3671], ["N", 0.8333, 1.0, 0.3671], ["N", 0.6667, 0.1667, 0.3671], ["N", 0.8333, 0.5, 0.3671], ["N", 0.0, 0.8333, 0.3671], ["N", 1.0, 0.3333, 0.3671], ["H", 0.3333, 1.0, 0.3451], ["H", 0.1667, 0.1667, 0.3451], ["H", 0.3333, 0.5, 0.3451], ["H", 0.5, 0.8333, 0.3451], ["H", 0.6667, 0.6667, 0.3451], ["H", 0.6667, 0.1667, 0.3451], ["H", 0.8333, 0.5, 0.3451], ["H", 0.0, 0.8333, 0.3451], ["H", 1.0, 0.3333, 0.3451], ["Ga", 0.9997, 0.51, 0.9995], ["Ga", 0.1666, 0.8411, 0.0021], ["Ga", 0.9898, 0.9996, 0.9982], ["Ga", 0.1626, 0.3386, 1.0], ["Ga", 0.3289, 0.6715, 0.001], ["Ga", 0.3288, 0.1687, 0.9993], ["Ga", 0.493, 0.4992, 0.0015], ["Ga", 0.6606, 0.8275, 0.0001], ["Ga", 0.507, 0.0006, 0.9988], ["Ga", 0.6647, 0.3341, 1.0], ["Ga", 0.829, 0.6669, 0.0003], ["Ga", 0.835, 0.1716, 0.9992], ["N", 0.164, 0.674, 0.0154], ["N", 0.3391, 0.0063, 0.0123], ["N", 0.1593, 0.1656, 0.0129], ["N", 0.3299, 0.5047, 0.0145], ["N", 0.4995, 0.834, 0.0144], ["N", 0.4957, 0.3306, 0.0143], ["N", 0.663, 0.6649, 0.0146], ["N", 0.8267, 0.0, 0.0129], ["N", 0.669, 0.1709, 0.0133], ["N", 0.8306, 0.5026, 0.0139], ["N", 0.9954, 0.8365, 0.013], ["N", 0.9979, 0.3402, 0.0139], ["Ga", 0.1661, 0.6669, 0.0566], ["Ga", 0.3354, 0.0017, 0.0554], ["Ga", 0.1654, 0.1664, 0.0553], ["Ga", 0.3328, 0.5008, 0.0562], ["Ga", 0.5001, 0.8335, 0.056], ["Ga", 0.4996, 0.3325, 0.056], ["Ga", 0.6661, 0.6665, 0.0562], ["Ga", 0.8325, 0.0002, 0.0554], ["Ga", 0.6674, 0.1675, 0.0555], ["Ga", 0.8333, 0.5002, 0.0558], ["Ga", 0.9988, 0.8338, 0.0557], ["Ga", 0.9998, 0.3345, 0.0557], ["N", 0.0, 0.5, 0.0698], ["N", 0.1667, 0.8333, 0.0698], ["N", 0.0, 0.0, 0.0698], ["N", 0.1667, 0.3333, 0.0698], ["N", 0.3333, 0.6667, 0.0698], ["N", 0.3333, 0.1667, 0.0698], ["N", 0.5, 0.5, 0.0698], ["N", 0.6667, 0.8333, 0.0698], ["N", 0.5, 0.0, 0.0698], ["N", 0.6667, 0.3333, 0.0698], ["N", 0.8333, 0.6667, 0.0698], ["N", 0.8333, 0.1667, 0.0698], ["Ga", 0.0, 0.5, 0.112], ["Ga", 0.1667, 0.8333, 0.112], ["Ga", 0.0, 0.0, 0.112], ["Ga", 0.1667, 0.3333, 0.112], ["Ga", 0.3333, 0.6667, 0.112], ["Ga", 0.3333, 0.1667, 0.112], ["Ga", 0.5, 0.5, 0.112], ["Ga", 0.6667, 0.8333, 0.112], ["Ga", 0.5, 0.0, 0.112], ["Ga", 0.6667, 0.3333, 0.112], ["Ga", 0.8333, 0.6667, 0.112], ["Ga", 0.8333, 0.1667, 0.112], ["N", 0.1667, 0.6667, 0.1258], ["N", 0.3333, 1.0, 0.1258], ["N", 0.1667, 0.1667, 0.1258], ["N", 0.3333, 0.5, 0.1258], ["N", 0.5, 0.8333, 0.1258], ["N", 0.5, 0.3333, 0.1258], ["N", 0.6667, 0.6667, 0.1258], ["N", 0.8333, 1.0, 0.1258], ["N", 0.6667, 0.1667, 0.1258], ["N", 0.8333, 0.5, 0.1258], ["N", 0.0, 0.8333, 0.1258], ["N", 1.0, 0.3333, 0.1258], ["Ga", 0.1667, 0.6667, 0.1679], ["Ga", 0.3333, 1.0, 0.1679], ["Ga", 0.1667, 0.1667, 0.1679], ["Ga", 0.3333, 0.5, 0.1679], ["Ga", 0.5, 0.8333, 0.1679], ["Ga", 0.5, 0.3333, 0.1679], ["Ga", 0.6667, 0.6667, 0.1679], ["Ga", 0.8333, 1.0, 0.1679], ["Ga", 0.6667, 0.1667, 0.1679], ["Ga", 0.8333, 0.5, 0.1679], ["Ga", 0.0, 0.8333, 0.1679], ["Ga", 1.0, 0.3333, 0.1679], ["N", 0.0, 0.5, 0.1817], ["N", 0.1667, 0.8333, 0.1817], ["N", 0.0, 0.0, 0.1817], ["N", 0.1667, 0.3333, 0.1817], ["N", 0.3333, 0.6667, 0.1817], ["N", 0.3333, 0.1667, 0.1817], ["N", 0.5, 0.5, 0.1817], ["N", 0.6667, 0.8333, 0.1817], ["N", 0.5, 0.0, 0.1817], ["N", 0.6667, 0.3333, 0.1817], ["N", 0.8333, 0.6667, 0.1817], ["N", 0.8333, 0.1667, 0.1817], ["Ga", 0.0, 0.5, 0.2239], ["Ga", 0.1667, 0.8333, 0.2239], ["Ga", 0.0, 0.0, 0.2239], ["Ga", 0.1667, 0.3333, 0.2239], ["Ga", 0.3333, 0.6667, 0.2239], ["Ga", 0.3333, 0.1667, 0.2239], ["Ga", 0.5, 0.5, 0.2239], ["Ga", 0.6667, 0.8333, 0.2239], ["Ga", 0.5, 0.0, 0.2239], ["Ga", 0.6667, 0.3333, 0.2239], ["Ga", 0.8333, 0.6667, 0.2239], ["Ga", 0.8333, 0.1667, 0.2239], ["N", 0.1667, 0.6667, 0.2377], ["N", 0.3333, 1.0, 0.2377], ["N", 0.1667, 0.1667, 0.2377], ["N", 0.3333, 0.5, 0.2377], ["N", 0.5, 0.8333, 0.2377], ["N", 0.5, 0.3333, 0.2377], ["N", 0.6667, 0.6667, 0.2377], ["N", 0.8333, 1.0, 0.2377], ["N", 0.6667, 0.1667, 0.2377], ["N", 0.8333, 0.5, 0.2377], ["N", 0.0, 0.8333, 0.2377], ["N", 1.0, 0.3333, 0.2377], ["H", 0.3333, 1.0, 0.2597], ["H", 0.1667, 0.1667, 0.2597], ["H", 0.3333, 0.5, 0.2597], ["H", 0.5, 0.8333, 0.2597], ["H", 0.6667, 0.6667, 0.2597], ["H", 0.6667, 0.1667, 0.2597], ["H", 0.8333, 0.5, 0.2597], ["H", 0.0, 0.8333, 0.2597], ["H", 1.0, 0.3333, 0.2597], ["Hf", 0.9596, 0.6258, 0.6696], ["N", 0.3095, 0.929, 0.7518], ["O", 0.2283, 0.9906, 0.896], ["O", 0.8795, 0.1955, 0.6414], ["Hf", 0.4239, 0.6924, 0.7126], ["O", 0.4784, 0.1031, 0.6905], ["O", 0.8981, 0.4341, 0.6921], ["O", 0.4489, 0.5831, 0.8821], ["O", 0.0064, 0.8725, 0.8488], ["O", 0.1749, 0.4802, 0.9008], ["O", 0.4641, 0.8156, 0.9152], ["Ge", 0.8212, 0.297, 0.664], ["N", 0.8466, 0.6141, 0.8094], ["N", 0.0219, 0.5464, 0.9592], ["Hf", 0.136, 0.2874, 0.8854], ["O", 0.0762, 0.1237, 0.9159], ["Ge", 0.4906, 0.9706, 0.7586], ["O", 0.6023, 0.3889, 0.7108], ["Ge", 0.3383, 0.4395, 0.6659], ["O", 0.5297, 0.8449, 0.8584], ["O", 0.1288, 0.7875, 0.6456], ["O", 0.0478, 0.5087, 0.8257], ["O", 0.9334, 0.6154, 0.8665], ["Ge", 0.9993, 0.0195, 0.8353], ["O", 0.9688, 0.4788, 0.6427], ["Ge", 0.3205, 0.3413, 0.9462], ["O", 0.2405, 0.6322, 0.7354], ["O", 0.0691, 0.3354, 0.7193], ["O", 0.1681, 0.8592, 0.9611], ["O", 0.3216, 0.342, 0.9084], ["Hf", 0.5154, 0.2875, 0.6729], ["O", 0.9666, 0.1119, 0.8632], ["Ge", 0.2213, 0.7852, 0.728], ["O", 0.8968, 0.966, 0.7037], ["Hf", 0.7539, 0.6964, 0.8365], ["Hf", 0.5618, 0.2791, 0.8481], ["O", 0.0214, 0.0472, 0.6468], ["O", 0.3232, 0.806, 0.6948], ["N", 0.6067, 0.1524, 0.7448], ["Ge", 0.8777, 0.5982, 0.772], ["O", 0.1837, 0.72, 0.9104], ["N", 0.836, 0.4361, 0.7536], ["O", 0.5062, 0.3056, 0.8871], ["Ge", 0.6449, 0.4842, 0.9488], ["O", 0.0952, 0.4196, 0.7705], ["O", 0.2435, 0.3461, 0.8494], ["Hf", 0.2073, 0.0173, 0.7769], ["N", 0.1228, 0.1178, 0.8079], ["O", 0.6565, 0.5604, 0.914], ["N", 0.7544, 0.1367, 0.6868], ["Ge", 0.1842, 0.1212, 0.6671], ["O", 0.2731, 0.9509, 0.8112], ["Ge", 0.5953, 0.9038, 0.9396], ["O", 0.423, 0.2686, 0.8196], ["O", 0.5745, 0.4106, 0.7652], ["Hf", 0.789, 0.7776, 0.9242], ["O", 0.9524, 0.9736, 0.9574], ["Hf", 0.9616, 0.8399, 0.7192], ["Hf", 0.836, 0.0168, 0.6693], ["Ge", 0.1362, 0.5608, 0.7932], ["O", 0.747, 0.7791, 0.8795], ["O", 0.8098, 0.9136, 0.8295], ["O", 0.9474, 0.2488, 0.9078], ["O", 0.81, 0.6316, 0.6414], ["Hf", 0.1464, 0.9963, 0.9314], ["O", 0.5175, 0.0857, 0.8496], ["Hf", 0.5904, 0.5542, 0.7371], ["O", 0.8026, 0.6742, 0.748], ["O", 0.5254, 0.9419, 0.7934], ["N", 0.7046, 0.8295, 0.6486], ["N", 0.6741, 0.3102, 0.648], ["Ge", 0.9155, 0.1012, 0.9325], ["O", 0.5807, 0.6621, 0.8165], ["Ge", 0.5151, 0.4703, 0.8862], ["O", 0.4412, 0.9324, 0.6403], ["Hf", 0.0503, 0.4044, 0.9368], ["O", 0.0674, 0.6472, 0.7714], ["O", 0.8915, 0.2017, 0.9602], ["O", 0.2017, 0.3343, 0.6424], ["O", 0.0342, 0.889, 0.7589], ["O", 0.2915, 0.1677, 0.9585], ["Ge", 0.2746, 0.2836, 0.8173], ["O", 0.3328, 0.5873, 0.6751], ["Ge", 0.6831, 0.6675, 0.6654], ["O", 0.5946, 0.6663, 0.7001], ["Ge", 0.1742, 0.7084, 0.9479], ["N", 0.518, 0.4894, 0.6511], ["O", 0.7892, 0.6512, 0.9603], ["Ge", 0.6099, 0.0723, 0.7102], ["N", 0.755, 0.9637, 0.9159], ["Hf", 0.0168, 0.4765, 0.7305], ["O", 0.377, 0.4801, 0.7269], ["O", 0.8271, 0.6878, 0.6895], ["Ge", 0.8964, 0.5174, 0.8349], ["Ge", 0.6526, 0.3303, 0.7457], ["O", 0.2425, 0.1864, 0.7539], ["O", 0.3244, 0.4245, 0.7904], ["Hf", 0.3469, 0.6891, 0.886], ["Hf", 0.7281, 0.9402, 0.8681], ["O", 0.3179, 0.6646, 0.8025], ["O", 0.9768, 0.8172, 0.9137], ["N", 0.0496, 0.7003, 0.7118], ["N", 0.5459, 0.9021, 0.7274], ["N", 0.4845, 0.4702, 0.9613], ["Hf", 0.2094, 0.3408, 0.7471], ["O", 0.5232, 0.6726, 0.7596], ["O", 0.294, 0.2823, 0.6877], ["N", 0.1795, 0.3606, 0.9596], ["O", 0.6458, 0.7978, 0.9599], ["N", 0.3301, 0.1339, 0.6462], ["Hf", 0.314, 0.938, 0.6675], ["Hf", 0.4097, 0.9123, 0.8288], ["O", 0.6742, 0.3522, 0.9599], ["O", 0.6292, 0.5123, 0.8551], ["O", 0.1511, 0.9798, 0.6908], ["O", 0.7617, 0.3483, 0.8391], ["Hf", 0.1039, 0.8016, 0.8769], ["Ge", 0.4443, 0.6131, 0.7933], ["O", 0.3245, 0.7186, 0.9633], ["O", 0.2561, 0.7699, 0.8581], ["O", 0.5742, 0.0176, 0.9616]]}, "definitions": "The barrier for holes is the channel's valence edge less the insulator's, and that for electrons is the insulator's conduction edge less the channel's. By our own rule, the glass's valence edge passes over one filled level for every 20 anions, which in oxides usually puts it 0.2 to 0.7 eV under the highest, and with nitrogen can put it further. Its conduction edge passes over up to as many empty levels that are spread over fewer than ten atoms.", "run_times": ["r²SCAN and HSE06 on the channel's crystal (4 atoms): 11 s on 16 vCPUs (Intel Xeon).", "melt, quench and vibrations of the glass with PET-MAD, 6 runs (107 atoms): 1,203 to 3,453 s each on 4 vCPUs (AMD EPYC, Intel Xeon).", "r²SCAN relaxation of the glass in the DFT code, 6 runs (107 atoms): 319 to 1,498 s each on 16 vCPUs (Intel Xeon).", "levels of the glass in the DFT code, once with HSE06 and twice with dielectric-dependent PBE0, 6 runs (107 atoms): 570 to 1,308 s each on 16 vCPUs (Intel Xeon).", "melt and quench of the insulator on the channel with PET-MAD, 10 runs (289 atoms): 1,263 to 2,540 s each on 16 vCPUs (AMD EPYC).", "r²SCAN relaxation of the stack in the DFT code, 10 runs (379 atoms): 479 to 1,422 s each on 16 vCPUs (Intel Xeon)."]}